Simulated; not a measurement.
{"material": "HfO2 with Ni on 9.38% of the cation sites and compensating vacancies on 4.69% of the O sites, stress-free", "wanted": "its permittivity, stiffness and piezoelectric constants", "series": ["HfO2 with 3 X on cation sites and 3 anion vacancies, in a cell of 32 formula units, stress-free: the element X changes", "HfO2 with n Ni on cation sites and n anion vacancies, in a cell of 32 formula units, stress-free: the number n changes", "Fluorite oxides with 3 Ni on cation sites and 3 anion vacancies, in a cell of 32 formula units, stress-free: the host changes"], "method": "Plane-wave PAW DFT in our DFT code, at 0 K, in a neutral periodic cell of 32 formula units, Hf29Ni3O61, with a smooth cutoff centred at 570 eV (510 in HSE06). Structures were searched with the learned potential PET-MAD, and relaxed on the forces of r²SCAN+rVV10. The cations are in one fixed quasi-random arrangement. Vacancies and guest anions are on the lowest sites that a search of each stress-free phase found. The search for the tetragonal phase leans against forms in which Hf and Zr lose their eighth bond, so such a form can lie lower. The cell's edges are relaxed and its angles held, but for the monoclinic one. The moments of Ni start high and parallel, and there is no Hubbard U. Values in r²SCAN, PBEsol, LDA and HSE06 are each relaxed again in that functional, on its own lattice. Gaps are between the last filled and the first empty level on four k-points that include Γ, after a search for lower electronic states. Optical permittivities and Born charges are by perturbation theory, on k-points that our DFT code refines. The ions' harmonic response, the stiffness and the Berry phases are by finite differences on the k-point (¼, ¼, ¼), and in HSE06 on those four points.", "definitions": "Permittivities are relative and at fixed strain, stiffnesses are at fixed field, and piezoelectric constants are the proper ones. All are those of one domain, with no part from moving walls, hopping defects or a change of phase. Axes 1, 2 and 3 are x, y and z, which lie along or near each cell's a, b and c. In the polar phase a is the long axis, and c points along the polarisation as counted from the fluorite structure. The tetragonal phase has a cell like the fluorite's, and its fourfold axis is that of its largest shift, which is usually a. d33f is along c, with the plane across it clamped. A mean is a third of the trace. The effective polar frequency is that at which one vibration with all the Born charges' strength would give the ions' part of the permittivity. The shifts are means along axis 3, for a field or a strain along it, and linearity is tested only there. Coordinations are Hoppe's effective ones.", "known_errors": ["Mean errors of r²SCAN+rVV10 against measurements at room temperature, with marks that were set beforehand: monoclinic and polar fluorites' static permittivity, 17% on 4 values (mark 25%); bulk yttria-stabilised zirconia's static permittivity, 21% on 4 values (mark 20%) and 44% on 1 change with doping, which misses; doped tetragonal and cubic films' static permittivity, 41% on 6 values (mark 25%), which misses; yttria-stabilised zirconia's optical permittivity, 9% on 1 value (mark 10%).", "For HfO2 and its alloys alone, the sizes were off by these amounts: static permittivity −31 to +145% (8 values).", "For ZrO2 and its alloys alone, the sizes were off by these amounts: static permittivity −11 to +27% (6 values); optical permittivity +9% (1 value).", "Laboratories differ by up to about half on these permittivities. Stiffnesses, piezoelectric constants, strained films and uncompensated vacancies weren't checked against measurements.", "Against denser k-meshes, in one or two doped cells, the semilocal permittivities, stiffnesses and e33 moved by 0.2% at most, and the shears' e by under 2%, but the one k-point splits tetragonal HfO2's two equal principal values by up to 6%.", "In 16 polar cells VASP, along our DFT code's patterns of shifts, differed on average by 2.9% in the ions' part of ε33, 3.7% in e33 and 0.6% in C33.", "In 3 doped hafnias, the standard deviation between two or three quasi-random arrangements was 0 to 2% in the monoclinic phase's mean static permittivity, 1 to 5% in the polar one's, 18 to 39% in the tetragonal one's and 7 to 43% in e33.", "In 5 doped zirconias, the standard deviation between two or three quasi-random arrangements was 0 to 1% in the monoclinic phase's mean static permittivity, 1 to 10% in the polar one's, 2 to 7% in the tetragonal one's and 3 to 32% in e33."], "doubts": ["Some of these results are doubtful; see the notes after them."], "phases": {"polar orthorhombic (Pca2₁)": {"mean_static_permittivity": {"r²SCAN+rVV10": 20.5, "r²SCAN": 21.0, "PBEsol": 21.8, "HSE06": 20.7}, "static_permittivity_11_22_33": {"r²SCAN+rVV10": [18.1, 21.4, 22.1], "r²SCAN": [18.5, 22.1, 22.5], "PBEsol": [19.3, 23.3, 22.9], "HSE06": [17.9, 21.5, 22.6]}, "mean_optical_permittivity": {"r²SCAN+rVV10": 4.71, "r²SCAN": 4.68, "PBEsol": 5.27, "HSE06": 4.34}, "e33_C_per_m2": {"r²SCAN+rVV10": -1.01, "r²SCAN": -0.85, "PBEsol": -0.87, "HSE06": -0.73}, "e31_C_per_m2": {"r²SCAN+rVV10": -0.5, "r²SCAN": -0.73, "PBEsol": -0.51, "HSE06": -0.66}, "e32_C_per_m2": {"r²SCAN+rVV10": -0.87, "r²SCAN": -0.81, "PBEsol": -0.72, "HSE06": -0.69}, "e15_C_per_m2": {"r²SCAN+rVV10": 0.04, "r²SCAN": -0.02, "PBEsol": 0.03, "HSE06": 0.0}, "e24_C_per_m2": {"r²SCAN+rVV10": 0.83, "r²SCAN": 0.84, "PBEsol": 0.91, "HSE06": 0.85}, "d33_pm_per_V": {"r²SCAN+rVV10": -2.1, "r²SCAN": -1.5, "PBEsol": -1.9, "HSE06": -1.2}, "d31_pm_per_V": {"r²SCAN+rVV10": 0.2, "r²SCAN": -1.1, "PBEsol": -0.3, "HSE06": -1.1}, "d32_pm_per_V": {"r²SCAN+rVV10": -1.7, "r²SCAN": -1.3, "PBEsol": -1.3, "HSE06": -1.1}, "d15_pm_per_V": {"r²SCAN+rVV10": 0.8, "r²SCAN": 0.0, "PBEsol": 0.6, "HSE06": 0.1}, "d24_pm_per_V": {"r²SCAN+rVV10": 12.7, "r²SCAN": 13.3, "PBEsol": 16.0, "HSE06": 14.4}, "d33f_pm_per_V": {"r²SCAN+rVV10": -2.69, "r²SCAN": -2.29, "PBEsol": -2.53, "HSE06": -1.96}, "C11_C22_C33_GPa": {"r²SCAN+rVV10": [355, 368, 369], "r²SCAN": [342, 362, 366], "PBEsol": [337, 340, 344], "HSE06": [334, 364, 368]}, "C23_C13_C12_GPa": {"r²SCAN+rVV10": [126, 116, 144], "r²SCAN": [121, 108, 135], "PBEsol": [117, 112, 135], "HSE06": [117, 101, 128]}, "C44_C55_C66_GPa": {"r²SCAN+rVV10": [71, 74, 98], "r²SCAN": [69, 71, 93], "PBEsol": [64, 71, 88], "HSE06": [69, 70, 88]}, "Hill_bulk_and_shear_moduli_GPa": {"r²SCAN+rVV10": [207, 93], "r²SCAN": [199, 91], "PBEsol": [194, 85], "HSE06": [195, 89]}, "gap_eV": {"r²SCAN+rVV10": 1.89, "r²SCAN": 1.93, "PBEsol": 0.37, "HSE06": 4.08}, "lattice_constants_A": {"r²SCAN+rVV10": [5.195, 5.011, 5.044], "r²SCAN": [5.211, 5.024, 5.06], "PBEsol": [5.195, 5.009, 5.042], "HSE06": [5.21, 5.032, 5.065]}, "what_explains_them_in_r²SCAN+rVV10": {"volume_per_cation_site_A3": 32.83, "density_g_per_cm3": 10.003, "by_element": {"Ni": {"coordination": 4.9, "bond_A": 2.052, "bader_charge_e": 1.3, "mean_born_charge_e": 2.14, "shift_against_O_pm_per_MV_per_cm": 0.65, "shift_against_O_pm_per_percent_of_strain": -0.61}, "Hf": {"coordination": 6.5, "bond_A": 2.119, "bader_charge_e": 2.72, "mean_born_charge_e": 5.15, "shift_against_O_pm_per_MV_per_cm": 0.75, "shift_against_O_pm_per_percent_of_strain": -0.81}, "O": {"coordination": 3.4, "bond_A": 2.115, "bader_charge_e": -1.36, "mean_born_charge_e": -2.55}}, "largest_shear_stress_that_the_held_shape_leaves_GPa": 1.1, "anions'_mean_polar_shift_A": 0.24, "moment_muB": 6.0, "vacancies'_and_guest_anions'_sites": [{"what": "anion vacancy", "bonded_sites": ["Hf", "Hf", "Ni"], "nearest_dopant_A": 2.2, "nearest_vacancy_A": 2.8}, {"what": "anion vacancy", "bonded_sites": ["Hf", "Hf", "Ni"], "nearest_dopant_A": 2.0, "nearest_vacancy_A": 3.0}, {"what": "anion vacancy", "bonded_sites": ["Hf", "Hf", "Ni", "Ni"], "nearest_dopant_A": 2.1, "nearest_vacancy_A": 2.8}], "effective_polar_frequency_per_cm": 305, "ions'_part_of_the_permittivity_33": {"linear": 17.4, "between fields of ±1 MV/cm": 17.4}, "with_the_ions_clamped": {"e33_C_per_m2": 0.51, "C33_GPa": 436}, "ions'_part_of_e33_C_per_m2": {"linear": -1.51, "between strains of ±0.5%": -1.52}}}, "tetragonal (P4₂/nmc)": {"mean_static_permittivity": {"r²SCAN+rVV10": 21.8, "r²SCAN": 22.4, "HSE06": 21.5}, "static_permittivity's_principal_values": {"r²SCAN+rVV10": [20.6, 22.1, 22.6], "r²SCAN": [21.2, 22.9, 23.3], "HSE06": [20.4, 21.9, 22.2]}, "mean_optical_permittivity": {"r²SCAN+rVV10": 4.74, "r²SCAN": 4.71, "HSE06": 4.38}, "Hill_bulk_and_shear_moduli_GPa": {"r²SCAN+rVV10": [224, 100]}, "gap_eV": {"r²SCAN+rVV10": 2.42, "r²SCAN": 2.42, "HSE06": 4.62}, "lattice_constants_A": {"r²SCAN+rVV10": [5.067, 5.061, 5.059], "r²SCAN": [5.082, 5.073, 5.073], "HSE06": [5.084, 5.074, 5.076]}, "share_of_Hf_and_Zr_with_eight_bonds_of_those_that_vacancies_allow": {"r²SCAN+rVV10": 0.22, "r²SCAN": 0.22, "HSE06": 0.22}, "no_value": {"PBEsol": "It distorted past our own limits for counting it as that phase. It ended 0.42 Å rms from the pure cubic phase, with 7 atoms over 0.7 Å from its sites, and 18% of the way to the monoclinic phase."}, "what_explains_them_in_r²SCAN+rVV10": {"volume_per_cation_site_A3": 32.43, "density_g_per_cm3": 10.126, "by_element": {"Ni": {"coordination": 5.0, "bond_A": 2.07, "bader_charge_e": 1.32, "mean_born_charge_e": 2.2, "shift_against_O_pm_per_MV_per_cm": 0.5}, "Hf": {"coordination": 6.8, "bond_A": 2.134, "bader_charge_e": 2.72, "mean_born_charge_e": 5.16, "shift_against_O_pm_per_MV_per_cm": 0.62}, "O": {"coordination": 3.5, "bond_A": 2.132, "bader_charge_e": -1.36, "mean_born_charge_e": -2.56}}, "largest_shear_stress_that_the_held_shape_leaves_GPa": 1.4, "anions'_mean_tetragonal_shift_along_a_b_c_A": [0.1, 0.13, 0.03], "moment_muB": 6.0, "vacancies'_and_guest_anions'_sites": [{"what": "anion vacancy", "bonded_sites": ["Hf", "Hf", "Hf", "Hf"], "nearest_dopant_A": 4.0, "nearest_vacancy_A": 5.2}, {"what": "anion vacancy", "bonded_sites": ["Hf", "Hf", "Ni", "Ni"], "nearest_dopant_A": 2.1, "nearest_vacancy_A": 5.2}, {"what": "anion vacancy", "bonded_sites": ["Hf", "Hf", "Hf", "Hf"], "nearest_dopant_A": 4.3, "nearest_vacancy_A": 5.7}], "effective_polar_frequency_per_cm": 294, "ions'_part_of_the_permittivity_33": {"linear": 16.0, "between fields of ±1 MV/cm": 16.0}}}, "monoclinic (P2₁/c)": {"mean_static_permittivity": {"r²SCAN+rVV10": 16.4, "r²SCAN": 16.8, "PBEsol": 17.5, "HSE06": 16.2}, "static_permittivity's_principal_values": {"r²SCAN+rVV10": [14.3, 17.0, 17.8], "r²SCAN": [14.7, 17.5, 18.1], "PBEsol": [15.3, 18.3, 18.8], "HSE06": [14.4, 16.9, 17.4]}, "mean_optical_permittivity": {"r²SCAN+rVV10": 4.52, "r²SCAN": 4.49, "PBEsol": 5.01, "HSE06": 4.17}, "Hill_bulk_and_shear_moduli_GPa": {"r²SCAN+rVV10": [201, 91]}, "gap_eV": {"r²SCAN+rVV10": 2.15, "r²SCAN": 2.2, "PBEsol": 0.51, "HSE06": 4.34}, "lattice_constants_A": {"r²SCAN+rVV10": [5.276, 5.107, 5.133], "r²SCAN": [5.295, 5.124, 5.142], "PBEsol": [5.278, 5.106, 5.135], "HSE06": [5.296, 5.136, 5.142]}, "what_explains_them_in_r²SCAN+rVV10": {"angles_deg": [90.0, 90.0, 99.1], "volume_per_cation_site_A3": 34.14, "density_g_per_cm3": 9.619, "by_element": {"Ni": {"coordination": 5.1, "bond_A": 2.057, "bader_charge_e": 1.31, "mean_born_charge_e": 2.15, "shift_against_O_pm_per_MV_per_cm": 0.54}, "Hf": {"coordination": 6.5, "bond_A": 2.113, "bader_charge_e": 2.71, "mean_born_charge_e": 5.06, "shift_against_O_pm_per_MV_per_cm": 0.49}, "O": {"coordination": 3.4, "bond_A": 2.112, "bader_charge_e": -1.35, "mean_born_charge_e": -2.51}}, "moment_muB": 6.0, "vacancies'_and_guest_anions'_sites": [{"what": "anion vacancy", "bonded_sites": ["Hf", "Hf", "Ni"], "nearest_dopant_A": 2.1, "nearest_vacancy_A": 2.8}, {"what": "anion vacancy", "bonded_sites": ["Hf", "Hf", "Ni"], "nearest_dopant_A": 2.0, "nearest_vacancy_A": 4.7}, {"what": "anion vacancy", "bonded_sites": ["Hf", "Hf", "Ni"], "nearest_dopant_A": 2.0, "nearest_vacancy_A": 2.8}], "effective_polar_frequency_per_cm": 344, "ions'_part_of_the_permittivity_33": {"linear": 12.4, "between fields of ±1 MV/cm": 12.4}}}}, "changes": {"from": "HfO2, stress-free", "the polar phase's mean static permittivity": {"r²SCAN+rVV10": -0.4, "r²SCAN": -0.6, "PBEsol": -0.5, "HSE06": -0.1, "methods_agree_on_the_sign": "too close to tell"}, "the polar phase's e33, in C/m²": {"r²SCAN+rVV10": 0.39, "r²SCAN": 0.42, "PBEsol": 0.47, "HSE06": 0.57, "methods_agree_on_the_sign": "yes"}, "the polar phase's d33 with its plane clamped, in pm/V": {"r²SCAN+rVV10": 0.73, "r²SCAN": 0.81, "PBEsol": 0.89, "HSE06": 1.15, "methods_agree_on_the_sign": "yes"}, "the tetragonal phase's mean static permittivity": {"r²SCAN+rVV10": -57.8, "r²SCAN": -99.7, "HSE06": -59.8, "methods_agree_on_the_sign": "yes"}, "the monoclinic phase's mean static permittivity": {"r²SCAN+rVV10": -0.9, "r²SCAN": -0.8, "PBEsol": -0.7, "HSE06": -0.8, "methods_agree_on_the_sign": "yes"}}, "r²SCAN+rVV10_structure_of_the_polar_phase": {"cell_A": [[10.391, 0.0, 0.0], [0.0, 10.021, 0.0], [0.0, 0.0, 10.089]], "fractional_positions": {"Ni": "0.9765 0.0099 0.9751; 0.7697 0.4832 0.7638; 0.4612 0.4869 0.4797", "Hf": "0.9848 0.9917 0.5074; 0.0129 0.7596 0.7619; 0.0187 0.7617 0.2536; 0.9799 0.4890 0.9981; 0.9967 0.4847 0.4933; 0.0150 0.2638 0.7478; 0.0192 0.2500 0.2406; 0.7665 0.9881 0.7531; 0.7749 0.9930 0.2467; 0.7481 0.7649 0.0153; 0.7301 0.7732 0.4998; 0.7640 0.4916 0.2572; 0.7358 0.2553 0.0015; 0.7428 0.2514 0.4868; 0.4872 0.9881 0.9998; 0.4814 0.0012 0.5015; 0.5082 0.7547 0.7396; 0.5168 0.7569 0.2496; 0.4864 0.4902 0.0036; 0.5086 0.2538 0.7567; 0.5156 0.2637 0.2542; 0.2593 0.9888 0.7587; 0.2671 0.9890 0.2496; 0.2317 0.7600 0.0027; 0.2314 0.7576 0.5053; 0.2746 0.4922 0.7505; 0.2665 0.4916 0.2462; 0.2304 0.2543 0.0001; 0.2379 0.2596 0.4997", "O": "0.8663 0.8595 0.8806; 0.8771 0.8450 0.6289; 0.8704 0.8603 0.3824; 0.8780 0.8461 0.1385; 0.9102 0.6006 0.8293; 0.9211 0.5992 0.3437; 0.8165 0.5891 0.0813; 0.8709 0.3456 0.8738; 0.8645 0.3841 0.6174; 0.8729 0.3544 0.3698; 0.8821 0.3571 0.1253; 0.9343 0.0883 0.7942; 0.8108 0.0823 0.5672; 0.9344 0.0915 0.3272; 0.8204 0.0918 0.0718; 0.6201 0.8605 0.8708; 0.6226 0.9020 0.6214; 0.6188 0.8968 0.3768; 0.6355 0.8984 0.1243; 0.6567 0.6428 0.6447; 0.6784 0.6582 0.3378; 0.5762 0.6582 0.0699; 0.6172 0.3956 0.8619; 0.6192 0.3948 0.3951; 0.6330 0.3943 0.1290; 0.6770 0.1479 0.8293; 0.5722 0.1789 0.5739; 0.6861 0.1628 0.3151; 0.5646 0.1609 0.0707; 0.3661 0.8536 0.8759; 0.3813 0.8595 0.6260; 0.3683 0.8545 0.3788; 0.3894 0.8541 0.1249; 0.4417 0.5921 0.8282; 0.3365 0.6044 0.5811; 0.4339 0.5889 0.3073; 0.3187 0.5887 0.0675; 0.3676 0.3551 0.8771; 0.3902 0.3575 0.6275; 0.3645 0.3542 0.3714; 0.3829 0.3519 0.1248; 0.4323 0.0850 0.8207; 0.3155 0.0915 0.5733; 0.4375 0.0916 0.3224; 0.3190 0.0842 0.0667; 0.1171 0.8974 0.8829; 0.1292 0.8949 0.6306; 0.1179 0.8959 0.3825; 0.1438 0.8791 0.1395; 0.1805 0.6590 0.8209; 0.0584 0.6562 0.5783; 0.1787 0.6515 0.3347; 0.0662 0.6533 0.0772; 0.1174 0.3995 0.8720; 0.1391 0.3983 0.6231; 0.1186 0.3910 0.3706; 0.1335 0.3933 0.1222; 0.1825 0.1657 0.8142; 0.0595 0.1722 0.5618; 0.1875 0.1587 0.3191; 0.0693 0.1570 0.0671"}}, "notes_on_the_results": {"doubts": ["In PBEsol the polar phase's gap is under 0.6 eV, where a functional's error in the gap can weigh heavily on the responses.", "In every method the tetragonal cell has distorted with the cell's own period, and only 22% of the Hf and Zr that could have eight bonds keep them. That can halve its permittivity.", "In PBEsol the monoclinic phase's gap is under 0.6 eV, where a functional's error in the gap can weigh heavily on the responses.", "In the monoclinic phase our DFT code warned of lower_energy_magnetic_state."]}, "run_times": ["one phase's search with PET-MAD, and its r²SCAN+rVV10 relaxations in our DFT code, 6 runs (93 atoms): 1,256 to 8,093 s each on 8 vCPUs (AMD EPYC).", "r²SCAN+rVV10 relaxations and responses to fields and strains, for 3 phases, in our DFT code (93 atoms): 595 s on one H200.", "the phases relaxed again in r²SCAN, in our DFT code, with steps from PET-MAD (93 atoms): 860 s on 8 vCPUs (AMD EPYC).", "r²SCAN relaxations and responses to fields and strains, for 3 phases, in our DFT code (93 atoms): 462 s on one H100.", "the phases relaxed again in PBEsol, in our DFT code, with steps from PET-MAD (93 atoms): 460 s on 8 vCPUs (AMD EPYC).", "PBEsol relaxations and responses to fields and strains, for 2 phases, in our DFT code (93 atoms): 151 s on one H200.", "the phases relaxed again in LDA, in our DFT code, with steps from PET-MAD (93 atoms): 614 s on 8 vCPUs (AMD EPYC).", "LDA relaxations and responses to fields and strains, for 2 phases, in our DFT code (93 atoms): 54 s on one H100.", "HSE06 relaxations and responses to fields and strains, for 3 phases, in our DFT code (93 atoms): 1,795 s on one H200."]}